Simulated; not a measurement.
{"material": "amorphous Zn₆₇Ge₂₅In₈ oxide", "nominal_atomic_percent": {"Ge": 10.92, "In": 3.49, "O": 56.33, "Zn": 29.26}, "how_its_cells_were_made": "The learned potential PET-MAD-S 1.6 cooled 6 melts of about 103 atoms (starting temperature 2800 to 3700 K) at 61 to 81 K/ps, with its pressure corrected to DFT's, to 45% of their starting temperature, and then to 300 K in a few ps. VASP, in r²SCAN+rVV10 without spin, then relaxed each glass's atoms and volume at 0 K. Springs kept the hot anions from pairing. So fast a quench leaves more disorder than a real glass has, and the composition may really crystallise or unmix.", "cell": "Number 5 of 6. One cell's values scatter about the glass's.", "atoms_in_the_cell": {"Ge": 11, "In": 4, "O": 58, "Zn": 30}, "structure": {"method": "A learned potential's quench, last relaxed in r²SCAN+rVV10 by our DFT code.", "cubic_cell_side_angstrom": 10.87, "positions_angstrom": {"Ge": [[3.18, 5.23, 6.35], [5.02, 0.69, 10.75], [4.51, 0.18, 6.93], [5.71, 1.12, 4.31], [1.03, 2.46, 9.05], [10.53, 4.68, 3.89], [5.73, 3.89, 3.32], [10.61, 7.95, 10.53], [3.45, 7.74, 10.81], [7.6, 4.59, 9.45], [10.04, 0.26, 8.16]], "In": [[6.44, 3.48, 6.58], [8.6, 9.05, 6.0], [4.26, 3.04, 8.76], [8.52, 10.35, 2.67]], "O": [[6.74, 0.64, 10.62], [4.59, 4.6, 7.24], [1.23, 0.86, 5.36], [3.0, 10.33, 7.37], [6.74, 8.41, 9.54], [9.63, 4.19, 2.46], [6.62, 5.66, 10.44], [4.27, 2.27, 10.69], [4.35, 0.16, 1.43], [1.29, 8.28, 5.74], [2.4, 3.3, 1.76], [3.93, 6.59, 5.52], [9.3, 8.85, 3.98], [4.58, 8.4, 3.57], [0.88, 7.28, 9.34], [1.81, 5.72, 7.32], [5.72, 9.73, 6.93], [1.56, 8.06, 3.01], [4.78, 2.39, 3.52], [2.33, 2.64, 7.9], [7.13, 6.47, 2.25], [4.54, 4.95, 2.52], [9.2, 8.42, 9.69], [6.75, 6.13, 7.59], [3.79, 4.81, 9.75], [10.82, 3.25, 4.86], [9.25, 0.37, 9.71], [2.5, 9.2, 0.02], [1.19, 5.41, 3.45], [7.05, 7.88, 5.17], [9.14, 1.05, 1.36], [1.35, 1.1, 10.13], [8.5, 3.77, 6.43], [8.97, 0.05, 6.77], [10.76, 9.29, 0.81], [7.37, 9.21, 1.37], [5.04, 1.79, 7.29], [10.39, 6.49, 0.72], [9.69, 6.11, 4.56], [9.33, 1.05, 3.97], [6.16, 4.72, 4.81], [6.52, 10.62, 3.55], [2.81, 3.89, 5.29], [6.61, 3.36, 8.73], [7.05, 3.33, 2.34], [0.49, 9.99, 8.09], [3.96, 7.51, 9.13], [0.86, 3.99, 9.86], [1.24, 0.51, 2.09], [6.93, 1.91, 5.24], [10.58, 1.97, 7.96], [9.03, 5.44, 8.85], [8.54, 3.73, 10.77], [4.43, 0.2, 5.11], [4.9, 7.86, 0.95], [2.58, 6.35, 0.59], [9.49, 7.45, 6.98], [4.39, 10.66, 9.4]], "Zn": [[8.2, 1.83, 10.66], [0.63, 7.51, 7.43], [7.88, 9.83, 10.34], [10.19, 4.92, 10.45], [8.82, 2.45, 2.7], [0.4, 1.03, 3.71], [1.43, 10.13, 6.26], [7.96, 4.88, 1.54], [6.84, 7.48, 0.43], [1.63, 9.51, 1.78], [5.14, 6.78, 2.65], [5.9, 6.43, 5.88], [0.08, 7.78, 4.29], [9.07, 2.12, 5.61], [5.44, 9.55, 2.08], [8.08, 7.33, 8.54], [8.17, 7.16, 3.67], [1.54, 2.59, 6.04], [2.02, 5.6, 9.3], [2.87, 7.88, 4.47], [5.19, 8.99, 8.67], [3.54, 4.41, 0.72], [2.84, 1.49, 1.51], [2.66, 4.05, 3.42], [5.2, 5.98, 8.89], [9.01, 5.56, 6.66], [5.57, 9.18, 5.0], [1.14, 6.49, 1.86], [10.78, 0.41, 0.46], [2.31, 10.36, 9.25]]}}, "density": {"method": "The volume that VASP's r²SCAN+rVV10 gave after the learned potential's quench.", "known_error": "It was 4% from the measured density (root mean square) in 45 oxide glasses and dense films.", "g_per_cm3": 5.36}, "thermal_conductivity": {"method": "Calculated by the harmonic theory of Allen and Feldman, in r²SCAN+rVV10 without spin, by our plane-wave PAW DFT code. That relaxed the cell's atoms again at its volume, to 0.003 eV/Å, and found its force constants by perturbation theory, at 500 eV and Γ. They were interpolated to 4×4×4 wavevectors, with the long-ranged forces of the Born charges. A mode's diffusivity sums its couplings to the others by the heat flux, and we gave that sum's delta function a Gaussian's standard deviation of 0.92 meV, which is four spacings of the lower half of the modes. The modes have Bose–Einstein statistics, and the structure is frozen at every temperature. Anharmonicity, the long free paths of sound waves, any electrons' heat and a film's interfaces are left out.", "known_error": "It usually reads low, and it failed its check on films. For about 55 bulk oxide glasses at room temperature, it gave a median 0.8 of the measured value, and 0.65 to 1.1 for eight in ten. About a quarter of those were measured as diffusivities, which we multiplied by our own heat capacities. For 19 oxide and nitride films the median was 0.8 too, but that range was 0.5 to 1.6, and it predicted the changes between one laboratory's films no better than assuming none. In–Zn and In–Ga–Zn oxides read 0.45 to 0.75, and no oxide of Hf or Zr could be checked. Other temperatures are nearly unchecked, and the cold values can be much lower still, as Si₃N₄'s was at 100 K.", "at_300_k_w_per_m_k": 0.743, "along_x_y_and_z_at_300_k_w_per_m_k": [0.699, 0.772, 0.758], "by_temperature_w_per_m_k": {"100 K": 0.464, "150 K": 0.585, "200 K": 0.66, "250 K": 0.709, "300 K": 0.743, "400 K": 0.783, "500 K": 0.805, "600 K": 0.818}}, "dielectric_response": {"method": "Perturbation theory in r²SCAN+rVV10 by our DFT code, on a shifted 2×2×2 mesh, with the ions' part from the harmonic modes at Γ. One soft mode can dominate that part in a cell.", "known_error": "These weren't themselves checked against measurements. In 356 oxide cells both constants were a median 2% above those of a method in VASP, whose static constant erred by about 25% against measured oxides. That one was 1.6 to 1.8 times too high for five of nine films with much La or Zr, and only 0.4 to 0.6 of the four highest measured constants, those of Nb₂O₅, SrTa₂O₆, LaLuO₃ and a bismuth borate.", "electronic_dielectric_constant": 3.83, "static_dielectric_constant": 12.7, "mean_born_charges_e": {"Ge": 3.24, "In": 3.2, "O": -1.95, "Zn": 2.15}}, "run_times": ["r²SCAN+rVV10 relaxation, perturbation theory with a field and Allen–Feldman sums in our DFT code (103 atoms): 600 s on 16 vCPUs (AMD EPYC)."]}